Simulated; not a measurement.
{"formula": "KCdSbBr6", "space_group": "P312", "property": "spin–orbit splittings at the band edges", "method": {"name": "r²SCAN with spin–orbit coupling", "program": "dft", "known_error": "In our tests on 11 semiconductors with no atom heavier than tellurium, r²SCAN's split-off energies were typically 5% under the measured ones (in Carrier and Wei, arXiv:cond-mat/0403409), while its gaps are usually too narrow, and its spin splittings have had only one test against measurement (Sakano et al., arXiv:1205.3005)."}, "notes": ["The bands, and so the gap, were made self-consistent with spin–orbit coupling, with no atom moved.", "Coordinates of k are in the reciprocal axes of the conventional cell.", "The remaining notes are on the crystal's structure and ground state.", "The gap of a halide in r²SCAN+rVV10 is typically 25 to 35% too narrow, by our tests.", "With spin–orbit coupling a gap in r²SCAN+rVV10 is usually too narrow, so it needn't be nearer the real one than the gap without."], "values": {"r²SCAN_gap_without_the_coupling_eV": 3.18, "r²SCAN_gap_with_the_coupling_eV": 2.89, "valence_top_at": "near k = (0.67, −0.33, 0.21)", "conduction_bottom_at": "near k = (0.67, −0.33, 0.21)", "valence_spin_splitting_meV": 15, "conduction_spin_splitting_meV": 350}, "structure": {"cell": {"a": 7.187, "c": 6.911}, "sites": [["K", "1a", 0, 0, 0], ["Cd", "1d", "1/3", "2/3", 0.5], ["Sb", "1f", "2/3", "1/3", 0.5], ["Br", "6l", 0.0044, 0.3712, 0.2656]], "relaxed_in": "r²SCAN+rVV10", "starting_structure": "a calculated one from the Alexandria database"}, "ground_state": {"method": "r²SCAN+rVV10", "program": "dft", "energy_above_hull_meV_per_atom": 33, "magnetic_order": "none"}, "notes_on_the_results": {"notes": ["Without the coupling, neither edge is a threefold level that lies clear of the other bands, so no split-off energy is given.", "Spins at the valence edge: the band's two branches lie 15 meV apart, with their spins along [0 0 1]. The edge is a valley away from the k-points at which time reversal makes them meet, so it has no linear coefficient. Of such points the band comes nearest to the edge at A, 14 meV lower, near which its branches part by 2αk, with α of 0.16 eV Å across [0 0 1] and next to nothing along it.", "Spins at the conduction edge: the band's two branches lie 350 meV apart, with their spins along [0 0 1]. The edge is a valley away from the k-points at which time reversal makes them meet, so it has no linear coefficient. Of such points the band comes nearest to the edge at A, 137 meV higher, near which its branches part by 2αk, with α of 0.29 eV Å in every direction."]}, "run_times": {"this_property": ["r²SCAN single point, 2 runs (9 atoms): 15 s (4×4×4 k-mesh) and 17 s (150 k-points) on 4 vCPUs (Intel Xeon).", "r²SCAN single point with band energies, 2 runs (9 atoms, 4×4×4 k-mesh): 11 s (bands at 12 k-points) and 40 s (bands at 35 k-points) on 4 vCPUs (Intel Xeon).", "r²SCAN+SOC single point with band energies (9 atoms, 4×4×4 k-mesh, with a search for the band edges over many further k-points): 16 s on 16 vCPUs (AMD EPYC).", "Together these used 9.8 vCPU-minutes."]}}